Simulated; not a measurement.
{"formula": "NbCo4In", "space_group": "F-43m", "property": "orbital make-up of the electronic states", "method": {"name": "r²SCAN, with Löwdin's projections of the states", "program": "our DFT code", "known_error": "In our tests on 61 crystals, our DFT code and VASP agreed within 0.05 eV on a centre and 1 point on a share nine times in ten, but another choice of orbitals often changes a share by 10 to 60% of itself, and typically moves a centre by 0.1 eV, or by 0.3 for an early metal's d and 0.7 for a metal's p."}, "notes": ["Our DFT code projects the states on free atoms' orbitals, made orthogonal by Löwdin's method, and our own script averages over energy, so counts and shares are approximate.", "A shell's centre is the mean energy of the middle 80% of its filled states, over all its element's atoms, and its marks are the means around their 10% and 90% points. Its count includes its share of the bonds, so a formally empty shell has one too.", "Energies are from the Fermi level, and states are counted down to −12 eV, or −17 for Nb 4d, In 5s and In 5p. A shell may have gaps between its marks, so its centre is a mean and needn't be a level. Weight in a distant band can pull a mark far out, and the centre too.", "Densities of states are of both spins, and are converged to about 5%, except beside narrow peaks and in dips. Those at the Fermi level are averaged over about 0.1 eV, so beside a steep edge they take in its tail.", "The rest of the states lies in shells that aren't named, such as most elements' outer s, or in no orbital, as between the atoms. Most metals' empty p shells aren't projected on, so their neighbours' counts and shares take in part of that weight.", "These states are calculated without spin–orbit coupling, which would split In 5p.", "The remaining notes are on the crystal's structure and ground state.", "r²SCAN puts the magnetic metals Cr, Fe and Co too low in energy beside many of their compounds, so one that has been made can seem unstable, most of all where that element is among its competing phases.", "r²SCAN can give a metal moments that are too large, or that the real one lacks, and can choose the wrong order."], "structure": {"cell": {"a": 6.834}, "sites": [["Nb", "4a", 0, 0, 0], ["Co", "16e", 0.6259, 0.6259, 0.6259], ["In", "4c", 0.25, 0.25, 0.25]], "relaxed_in": "r²SCAN", "starting_structure": "a calculated one from the Alexandria database"}, "values": {"filled_shells": {"Nb 4d": {"electrons_per_atom": 4.4, "centre_eV": -2.85, "lower_mark_eV": -5.6, "upper_mark_eV": -0.6}, "Co 3d": {"electrons_per_atom": 7.8, "centre_eV": -2.8, "lower_mark_eV": -4.6, "upper_mark_eV": -0.8}, "In 5s": {"electrons_per_atom": 1.1, "centre_eV": -7.3, "lower_mark_eV": -9.0, "upper_mark_eV": -3.3}, "In 5p": {"electrons_per_atom": 2.7, "centre_eV": -3.85, "lower_mark_eV": -6.5, "upper_mark_eV": -0.8}}, "states_at_the_fermi_level_per_eV_per_atom": 0.96, "mean_states_per_eV_per_atom_in_ranges_from_the_fermi_level": {"−1.5 to 0 eV": 0.86, "−0.3 to 0 eV": 1.07, "0 to 0.3 eV": 0.79, "0 to 1.5 eV": 1.16}, "shares_at_the_fermi_level_percent": {"Co 3d": 89, "Nb 4d": 6, "In 5p": 2, "the rest": 3}, "states_at_the_fermi_level_per_eV_per_atom_of_its_element": {"Nb 4d": 0.36, "Co 3d": 1.27, "In 5s": 0.011, "In 5p": 0.091}}, "ground_state": {"method": "r²SCAN", "program": "our DFT code", "energy_above_hull_meV_per_atom": 79, "magnetic_order": "ferromagnetic"}, "notes_on_the_results": {"notes": ["Within 1.5 eV of the Fermi level the density of states, per eV and atom and averaged over about 0.1 eV, is highest (1.59) at +0.80 eV. Within 1.5 eV of the Fermi level it is lowest (0.53) at −0.60 eV.", "The remaining notes are on the crystal's structure and ground state.", "The search of magnetic orders also led to another form, with space group R3m and 13.32 Å³ per atom, which is 3 meV per atom lower."]}, "run_times": {"this_property": ["Our DFT code, r²SCAN single point with density of states (6 atoms, 9×9×9 k-mesh, 17×17×17 k-mesh for the density of states, spin-polarised): 60 s on 4 vCPUs (AMD EPYC)."]}}